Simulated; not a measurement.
{"what": "Modifying a surface, as before an etch: OH replaced by Br, on hydroxylated MgO(111), with 13.1 bridging OH per nm²", "coverage": "12 exchanges in the cell, which is 13.1 per nm², or 1 for each (1×1) cell of the unreconstructed face", "series": "The coverage changes, through 1, 3, 6, 9 and 12 in the cell.", "method": "Plane-wave PAW DFT in our DFT code, with a smooth cutoff centred on 570 eV, a Γ-centred 2×2 mesh, a dipole correction, and Gaussian smearing of 0.02 eV, extrapolated to zero. Slabs and gases were relaxed in r²SCAN+rVV10. RPBE, rev-vdW-DF2 and HSE06 are single points on the r²SCAN+rVV10 structures and lattice, and of those only rev-vdW-DF2 has dispersion. The cell keeps the untreated lattice, so a modified layer can be strained. Energies have no zero-point, thermal or spin–orbit terms, and none is a barrier. Each slab's energy had a search for lower electronic states, spin-polarised ones included (a lighter one in HSE06). Each gas is the lowest of a few shapes, in each functional's own lowest spin, which needn't be the measured ground state.", "starting_surface": "Mg₃₆H₂₄O₄₈, over 91.5 Å². The slab was cut from the bulk crystal, with 3 layers of Mg, of which the lowest is held. Both its outer planes are of OH.", "search": "Basin hopping with short anneals, on the learned potentials PET-MAD-XS and PET-MAD-S (1.6), which have no spin, tried 30,966 structures, with the added atoms on the surface, in its bonds and beneath it. From the lowest, 200 more were tried on another learned potential. The lowest structures with other added elements were also tried here, first on a learned potential. The surface's own atoms could move, but none was added or lost beyond the exchange, which fixes only the net composition. A structure didn't count if a molecule had come off (but for a hydride that hydrogen bonds hold), if two like added atoms had bonded, if one lay among the held atoms, or if it stood over 6 Å above the starting top. DFT calculated 20 of them and relaxed 13, with PET-MAD-S choosing the optimiser's steps. The lowest in this cell needn't be the real surface's form, nor one that it can reach.", "known_errors": "This surface's values haven't been checked against measurements. On elemental metals, r²SCAN+rVV10 overbound 14 measured adatoms by a mean 12% of their bonds (0.41 eV), and RPBE erred by 5%. Against nine measured enthalpies of reactions among main-group gases, the bare electronic energies were off by a mean 2% (0.16 eV) in r²SCAN+rVV10, 8% in RPBE, 5% in rev-vdW-DF2 and 2% in HSE06. Against four of tungsten's fluorides, which also lack spin–orbit coupling, r²SCAN+rVV10 overbound by a mean 7% (0.9 eV). Removal energies haven't been checked against measurements, and aren't etch rates. They can jump by several eV between coverages, with how well the hole heals. Of about 1,600 whose remaining atoms another calculation also reached, a fifth were over 10% lower with the rest in its lowest known form. RPBE's removal energies can be far below the others'. In one test each on Si, TiN and HfO₂, relaxing the slabs in RPBE at its own volume raised them by 1, 5 and 19% (up to 0.65 eV), which closed under a fifth of that difference. A second search, twice as hard and from another seed, ended over 0.05 eV a cell above or below the first in 3 of 78 plain overlayers, and in 33 of 76 rebuilt layers. Those 33 differed by a median 3% of the mean reaction energy (0.04 eV), and four by over 10%. On the same structures and one k-point, VASP differed from our DFT code by a mean 0.7% in both 173 reaction energies (0.01 eV) and 100 removal energies (0.03 eV). Lower structures can still have been missed. A rebuilt layer's shift of levels depends on the structure that its search ended in, which all the methods share. In 76 such layers a second search moved it by a mean 22% (0.24 eV) in r²SCAN+rVV10, and by up to 2 eV, with a change of sign. It moved 78 plain overlayers' shifts by a mean 4%, and seven of those by 0.05 to 0.5 eV.", "lowest_structure_in_r²SCAN+rVV10": "Back bonds broken in the cell, besides those of the atoms that were exchanged: 12. Added atoms that lie beneath a neighbour: 3. Atoms other than H, N, O, S and halogens that lie over 1.2 Å from the starting places that they best match: 6 Mg (up to 5.1 Å; 3 lifted by over 1.5 Å, and at most 5.0). New bonds among the surface's own atoms: 3 Mg–O. New bonds to the starting surface's terminal groups aren't counted, though those can take part.", "reaction_energies_eV (negative is downhill)": [{"reaction": "OH(surface) + HBr(g) → Br(surface) + H₂O(g)", "mean_from_the_starting_surface": {"r²SCAN+rVV10": 0.39, "RPBE": 0.18, "rev-vdW-DF2": 0.33, "HSE06": 0.31}, "methods_on_its_sign": "they agree", "mean_from_9_to_12_in_the_cell": {"r²SCAN+rVV10": 0.38, "RPBE": 0.16, "rev-vdW-DF2": 0.33, "HSE06": 0.31}}, {"reaction": "OH(surface) + 1/2 Br₂(g) → Br(surface) + 1/2 O₂(g) + 1/2 H₂(g)", "mean_from_the_starting_surface": {"r²SCAN+rVV10": 2.35, "RPBE": 2.07, "rev-vdW-DF2": 2.31, "HSE06": 2.38}, "methods_on_its_sign": "they agree"}], "taking_off_an_atom": {"about": "The energy to take one atom of the surface into the gas, alone or with ligands from within 5 Å. PET-MAD-S ranked up to 12 unlike atoms that have enough within that reach, mostly with only their own and the nearest others, and DFT relaxed what the easiest of those left behind. That had no further search, so each value is an upper bound on its reaction's energy in this cell. A lone atom was taken from a modified site. Bonds and moves are net changes, since a like atom can drop into the hole. Only these products were tried.", "from_this_surface": [{"leaves_as": "MgBr₂(g)", "its_unpaired_electrons_in_r²SCAN+rVV10": 0, "energy_eV": {"r²SCAN+rVV10": 2.66, "RPBE": 1.24, "rev-vdW-DF2": 2.31, "HSE06": 1.97}, "methods_on_the_sign": "they agree", "bonds_cut": {"Mg–Br": 4}, "net_bonds_gained_by_the_rest": {"Mg–Br": 1}, "its_ligands": "It had 2 of its 2 ligands already.", "atoms_tried": 3, "largest_move_of_the_rest_Å": 1.1}]}, "the_modified_layer": {"about": "All in r²SCAN+rVV10, as means over each group. For the surface's own atoms, two numbers are the values before and after the modification. Bonds are judged by distance. A back bond joins two of the starting surface's atoms, other than H and terminal groups, and counts as broken once it's 25% longer or another atom has gone into it. ICOHP (more negative for a stronger covalent bond, and not a bond energy) and the bond order ICOBI come from our DFT code's own, still provisional projection, and compare only between bonds of the same elements. Bader's charges are left out where their basins are in doubt. Löwdin's depend on the projection, and show only trends. An H on an anion can lie near enough to Mg to count as bonded to it, here and in the removals, which is only a contact.", "added_atoms": [{"atoms": "5 Br, bonded to 2 Mg", "height_over_those_Å": 0.63, "Bader_charge_e": -0.84, "Löwdin_charge_e": -0.65, "Br–Mg": {"length_Å": 2.508, "range_Å": [2.42, 2.59], "ICOHP_eV": -1.43, "ICOBI": 0.23}}, {"atoms": "3 Br, bonded to 4 Mg", "height_over_those_Å": 1.73, "Bader_charge_e": -0.88, "Löwdin_charge_e": -0.62, "Br–Mg": {"length_Å": 2.834, "range_Å": [2.61, 3.09], "ICOHP_eV": -0.85, "ICOBI": 0.12}}, {"atoms": "2 Br, bonded to 4 Mg, with at least one of those over 0.6 Å above it", "height_over_those_Å": 0.78, "Bader_charge_e": -0.89, "Löwdin_charge_e": -0.65, "Br–Mg": {"length_Å": 2.812, "range_Å": [2.6, 3.12], "ICOHP_eV": -0.85, "ICOBI": 0.12}}, {"atoms": "1 Br, bonded to 3 Mg, with at least one of those over 0.6 Å above it", "height_over_those_Å": 0.56, "Bader_charge_e": -0.88, "Löwdin_charge_e": -0.64, "Br–Mg": {"length_Å": 2.722, "range_Å": [2.63, 2.83], "ICOHP_eV": -1.02, "ICOBI": 0.14}}, {"atoms": "1 Br, bonded to 3 Mg", "height_over_those_Å": 1.96, "Bader_charge_e": -0.85, "Löwdin_charge_e": -0.58, "Br–Mg": {"length_Å": 2.654, "ICOHP_eV": -1.24, "ICOBI": 0.19}}], "lowest_and_highest_added_atom_over_the_starting_top_Å": [-0.4, 3.42], "mean_distance_to_the_nearest_like_added_atom_Å": {"Br": 3.58}, "the_surface's_atoms": [{"atoms": "4 Mg, bonded to 2 Br of the added atoms", "rise_Å": -0.12, "Bader_charge_e": [1.75, 1.72], "change_of_Löwdin_charge_e": -0.05, "back_bonds_an_atom": {"before": 6.0, "kept": 2.8, "broken": 0.2, "lost_in_the_exchange": 3.0, "new": {"O": 0.2}}, "kept_back_bonds": {"to": "O", "length_Å": [2.102, 2.009], "ICOHP_eV": [-1.35, -1.45], "ICOBI": [0.134, 0.17]}}, {"atoms": "5 Mg, bonded to 3 Br of the added atoms", "rise_Å": -0.07, "Bader_charge_e": [1.75, 1.73], "change_of_Löwdin_charge_e": -0.05, "back_bonds_an_atom": {"before": 6.0, "kept": 2.6, "broken": 0.4, "lost_in_the_exchange": 3.0, "new": {"O": 0.4}}, "kept_back_bonds": {"to": "O", "length_Å": [2.102, 2.021], "ICOHP_eV": [-1.35, -1.47], "ICOBI": [0.134, 0.169]}}, {"atoms": "2 lifted Mg, bonded to 4 Br of the added atoms", "rise_Å": 4.63, "Bader_charge_e": [1.75, 1.7], "change_of_Löwdin_charge_e": -0.09, "back_bonds_an_atom": {"before": 6.0, "kept": 0.0, "broken": 3.0, "lost_in_the_exchange": 3.0}}, {"atoms": "1 lifted Mg, bonded to 5 Br of the added atoms", "rise_Å": 3.78, "Bader_charge_e": [1.75, 1.71], "change_of_Löwdin_charge_e": -0.1, "back_bonds_an_atom": {"before": 6.0, "kept": 0.0, "broken": 3.0, "lost_in_the_exchange": 3.0}}], "broken_back_bonds_in_the_cell": 12}, "levels_eV": {"about": "The edges are the highest filled and lowest empty levels on the mesh, from the vacuum over the top face. The whole slab's are often states of its untreated back, so the upper half's take only levels with a third or more of their weight above about the starting slab's middle, and can jump by 1 eV or more as a level crosses that share. They are a thin slab's, which may be surface states, and aren't the bulk's ionisation energy or electron affinity.", "edges": {"r²SCAN+rVV10": {"before": {"whole_slab": [-3.83, -0.58], "upper_half": [-3.83, -0.58]}, "after": {"whole_slab": [-7.28, -4.43], "upper_half": [-7.28, -2.76]}}, "HSE06": {"before": {"whole_slab": [-4.51, -0.66], "upper_half": [-4.51, -0.66]}, "after": {"whole_slab": [-7.79, -4.57], "upper_half": [-7.79, -2.71]}}}, "rise_of_the_vacuum_level_over_the_held_atoms'_potential": {"r²SCAN+rVV10": 3.87, "RPBE": 3.7, "rev-vdW-DF2": 3.73, "HSE06": 3.93}}, "other_structures": {"others_that_r²SCAN+rVV10_relaxed_to_within_0.01_to_0.2_eV_a_cell": 2}, "structure": {"about": "Relaxed in r²SCAN+rVV10, in Cartesian Å, and without its 60 deepest atoms.", "cell": [[10.276, 0.0, 0.0], [-5.138, 8.899, 0.0], [0.0, 0.0, 28.0]], "added": ["Br -2.85 7.23 14.32", "Br 9.00 0.12 14.05", "Br 0.32 5.31 13.81", "Br 3.89 5.33 13.72", "Br 5.52 0.08 13.68", "Br 7.70 1.51 10.69", "Br -1.69 5.44 10.64", "Br 3.76 0.16 10.63", "Br 1.65 6.70 10.58", "Br 5.38 7.65 10.57", "Br 1.16 2.54 10.54", "Br 4.99 4.14 10.50"], "others": ["Mg 2.09 7.14 13.87", "Mg 5.31 7.26 13.15", "Mg -1.00 7.13 12.66", "Mg 0.68 4.48 8.86", "Mg 3.55 6.05 8.86", "Mg 3.46 2.82 8.85", "Mg 1.77 0.15 8.78", "Mg 6.70 5.89 8.78", "Mg -0.78 7.31 8.76", "Mg -0.79 1.64 8.74", "Mg 1.81 8.78 8.73", "Mg 6.67 2.94 8.72", "O 2.56 4.46 7.89", "O -2.59 7.41 7.84", "O 0.09 0.18 7.70", "O 7.51 4.42 7.69", "O 0.11 8.74 7.69", "O 7.71 1.48 7.68", "O -0.02 5.88 7.63", "O 2.68 7.41 7.62", "O 2.62 1.49 7.62", "O 5.11 5.97 7.62", "O -0.06 3.06 7.60", "O 5.08 2.87 7.59"]}, "run_times": ["r²SCAN+rVV10 relaxation of the starting surface in our DFT code, with other functionals' single points (108 atoms): 1,101 s on 16 vCPUs (Intel Xeon).", "r²SCAN+rVV10 relaxations of a gas in our DFT code, with other functionals' single points, 6 runs (2 to 3 atoms): 29 to 800 s each on 8 vCPUs (AMD EPYC).", "relaxations with the treatment undone, on the learned potential PET-MAD-S (1.6): 88 s on 16 vCPUs (AMD EPYC).", "HSE06 single points in our DFT code, from r²SCAN+rVV10's states (108 atoms): 706 s on 32 vCPUs (AMD EPYC 9755).", "basin hopping on the learned potentials PET-MAD-XS and PET-MAD-S (1.6), 2 runs (96 atoms): 2,121 to 3,239 s each on 16 vCPUs (AMD EPYC).", "random changes to structures, with no calculation: 7 s on 4 vCPUs (AMD EPYC).", "relaxations with a learned potential, and not DFT, 2 runs (96 atoms): 1 to 9 s each on one shared H100.", "r²SCAN+rVV10 relaxations of a coverage's candidates in our DFT code, with other functionals' single points (96 atoms): 1,250 s on 16 vCPUs (AMD EPYC).", "r²SCAN+rVV10 relaxations of the surfaces that products leave behind, in our DFT code, with other functionals' single points (93 atoms): 354 s on 16 vCPUs (AMD EPYC).", "HSE06 single points in our DFT code, from r²SCAN+rVV10's states (96 atoms): 43 s on one H100."]}